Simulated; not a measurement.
{"formula": "SnGeTe2", "space_group": "R-3m", "property": "electric field gradients and quadrupole couplings", "method": {"name": "r²SCAN+rVV10", "program": "dft", "known_error": "In our tests on 74 crystals, 83 quadrupole couplings of various elements lay typically 10% from the measured ones, and within 25% four times in five, though small ones can be far off."}, "notes": ["The gradients are for atoms at rest. Vzz is the tensor's principal value of largest size. A coupling is the size of eQVzz/h, for the isotope's tabulated quadrupole moment Q (Stone, IAEA, INDC(NDS)-0833, 2021).", "Spin–orbit coupling is left out, which can move the gradients at and beside Sn and Te. In our tests it moved some heavy elements' by next to nothing, and Bi's in Bi₂Se₃ by over half.", "The remaining notes are on the crystal's structure and ground state.", "With spin–orbit coupling a gap in r²SCAN+rVV10 is usually too narrow, so it needn't be nearer the real one than the gap without."], "caution": "The crystal's structure or ground state is in some doubt; see the notes after the results.", "values": {"sites": {"Sn": {"Vzz_1e21_V_per_m2": -0.33, "asymmetry": 0.0}, "Ge": {"Vzz_1e21_V_per_m2": 0.058, "asymmetry": 0.0, "Vzz_axis": "along c", "isotope": "73Ge", "quadrupole_coupling_size_MHz": 0.275, "highest_NQR_line_MHz": 0.046}, "Te": {"Vzz_1e21_V_per_m2": 0.0}}}, "structure": {"cell": {"a": 4.337, "c": 21.304}, "sites": [["Sn", "3a", 0, 0, 0], ["Ge", "3b", 0, 0, 0.5], ["Te", "6c", 0, 0, 0.2443]], "relaxed_in": "r²SCAN+rVV10", "starting_structure": "a calculated one from the Alexandria database"}, "ground_state": {"method": "r²SCAN+rVV10", "program": "dft", "energy_above_hull_meV_per_atom": 36, "magnetic_order": "none"}, "notes_on_the_results": {"notes": ["By Löwdin's projections, Ge's p orbital along the axis of Vzz holds 0.71 electrons, and the two across it 0.71 each on average. These counts move charge from anions to cations, so they compare only between sites with like neighbours, and to about 0.03 electron. In our tests an imbalance of under 0.2 electron followed the gradient poorly.", "At Te, Vzz is under 0.005 in size, and is counted as zero.", "The remaining notes are on the crystal's structure and ground state.", "In r²SCAN+rVV10, a gap as narrow as this crystal's is often half the real one, or less."]}, "run_times": {"this_property": ["r²SCAN+rVV10 single point with electric field gradients (4 atoms, 392 k-points): 8 s on 4 vCPUs (AMD EPYC).", "r²SCAN+rVV10 single point (4 atoms, 392 k-points): 9 s on 4 vCPUs (AMD EPYC).", "Together these used 68 vCPU-seconds."]}}